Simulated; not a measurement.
{"series": "on α-cristobalite SiO₂(101) with 4.9 single silanols per nm²: first Al(acac)₃ binds at O–H and loses acac as Hacac; and in this step H₂O replaces the grafted group's acac with OH, releasing Hacac, with or without a helper, whose own adsorption counts in energies from the gas", "what_changes": "the helping molecule", "about": "These values are gathered from the members' own records, and the series may have further members that aren't given here. A pair of members is compared in the methods that have both. The methods disagree on it if two put it in opposite orders, each by more than any stated margin, and it's otherwise too close to tell if one is within that margin. Signs are counted likewise. A percentage is null where the mean size is within the margin. Agreement between methods doesn't show that they're right.", "quantities": [{"quantity": "the largest rise on the whole way from the reactants to the products, any desorption included, in eV", "methods_and_checks": ["Plane-wave PAW DFT on slabs in VASP 6.6.1, with no zero-point terms. A learned potential proposed the structures, r²SCAN+rVV10 converged them, and any other method is a single point on those. This sort of step missed our check against measurements. Against 4 measured apparent activation energies, of silanes with silica's OH and of water with Al–CH₃, with zero-point terms added, r²SCAN+rVV10 was off by 0.27 eV on average (31% of their mean size), and too low in 2. On the same structures the error was 0.26 eV (30%) in HSE06-D3(BJ), 0.28 eV (33%) in rev-vdW-DF2, 0.48 eV (56%) in RPBE. Of 5 differences over 0.3 eV between those cases, r²SCAN+rVV10 had the right sign in 3, and was off by 0.45 eV (55%) on average. One reference was measured in supercritical CO₂, and one is our slope through two measured rates. No barrier of a metal precursor, or on a nitride, was checked. As a rough test of energies, one molecule's ligand exchanges in r²SCAN+rVV10 released this share of a whole cycle's measured heat, which includes the film's condensation: 72% for Al₂O₃. These checks, and any counts of repeated searches, are from calculations in our DFT code, another code. On our DFT code's structures for 81 cases, VASP's barriers and energies differed from that code's by a mean 0.016 eV in r²SCAN+rVV10 (1.4% of their mean size), by 0.009 eV or less in HSE06-D3(BJ) and RPBE (under 1%), and by 0.031 eV in rev-vdW-DF2 (3%). In the 38 quickest of 64 cases that were repeated whole, r²SCAN+rVV10's values differed by a median 0.013 eV (1%). But three of those searches ended with another path or site, and had values up to fourfold, or 1.5 eV, apart. RPBE has no dispersion term, so can put a state that dispersion binds, as it does a large adsorbed molecule, far too high. The methods' agreement is therefore also counted without it."], "members": [{"member": "none", "note": "Its own record lists a doubt.", "r²SCAN+rVV10": 1.7, "HSE06-D3(BJ)": 1.63, "rev-vdW-DF2": 1.55, "RPBE": 0.65}, {"member": "one H₂O from the gas, which passes the proton on", "note": "No saddle was found.", "r²SCAN+rVV10": 2.01, "HSE06-D3(BJ)": 1.79, "rev-vdW-DF2": 1.8, "RPBE": 0.89}], "agreement": {"margin": 0.03, "all methods but RPBE": {"on_each_member's_sign": {"agree": 2, "disagree": 0}, "on_each_pair's_order": {"agree": 1, "disagree": 0}}, "all methods": {"on_each_member's_sign": {"agree": 2, "disagree": 0}, "on_each_pair's_order": {"agree": 1, "disagree": 0}}, "HSE06-D3(BJ) against r²SCAN+rVV10": {"on_each_member's_sign": {"agree": 2, "disagree": 0}, "on_each_pair's_order": {"agree": 1, "disagree": 0}, "mean_difference": -0.145, "mean_absolute_difference_as_percent_of_the_mean_size": 7.8, "mean_absolute_difference_in_changes_between_members_as_percent_of_their_mean_size": 48.4}, "rev-vdW-DF2 against r²SCAN+rVV10": {"on_each_member's_sign": {"agree": 2, "disagree": 0}, "on_each_pair's_order": {"agree": 1, "disagree": 0}, "mean_difference": -0.18, "mean_absolute_difference_as_percent_of_the_mean_size": 9.7, "mean_absolute_difference_in_changes_between_members_as_percent_of_their_mean_size": 19.4}, "RPBE against r²SCAN+rVV10": {"on_each_member's_sign": {"agree": 2, "disagree": 0}, "on_each_pair's_order": {"agree": 1, "disagree": 0}, "mean_difference": -1.08, "mean_absolute_difference_as_percent_of_the_mean_size": 58.5, "mean_absolute_difference_in_changes_between_members_as_percent_of_their_mean_size": 22.6}}}, {"quantity": "the adsorption energy, in eV", "methods_and_checks": ["Plane-wave PAW DFT on slabs in VASP 6.6.1, with no zero-point terms. A learned potential proposed the structures, r²SCAN+rVV10 converged them, and any other method is a single point on those. This sort of step missed our check against measurements. Against 4 measured apparent activation energies, of silanes with silica's OH and of water with Al–CH₃, with zero-point terms added, r²SCAN+rVV10 was off by 0.27 eV on average (31% of their mean size), and too low in 2. On the same structures the error was 0.26 eV (30%) in HSE06-D3(BJ), 0.28 eV (33%) in rev-vdW-DF2, 0.48 eV (56%) in RPBE. Of 5 differences over 0.3 eV between those cases, r²SCAN+rVV10 had the right sign in 3, and was off by 0.45 eV (55%) on average. One reference was measured in supercritical CO₂, and one is our slope through two measured rates. No barrier of a metal precursor, or on a nitride, was checked. As a rough test of energies, one molecule's ligand exchanges in r²SCAN+rVV10 released this share of a whole cycle's measured heat, which includes the film's condensation: 72% for Al₂O₃. These checks, and any counts of repeated searches, are from calculations in our DFT code, another code. On our DFT code's structures for 81 cases, VASP's barriers and energies differed from that code's by a mean 0.016 eV in r²SCAN+rVV10 (1.4% of their mean size), by 0.009 eV or less in HSE06-D3(BJ) and RPBE (under 1%), and by 0.031 eV in rev-vdW-DF2 (3%). In the 38 quickest of 64 cases that were repeated whole, r²SCAN+rVV10's values differed by a median 0.013 eV (1%). But three of those searches ended with another path or site, and had values up to fourfold, or 1.5 eV, apart. RPBE has no dispersion term, so can put a state that dispersion binds, as it does a large adsorbed molecule, far too high. The methods' agreement is therefore also counted without it."], "members": [{"member": "none", "note": "Its own record lists a doubt.", "r²SCAN+rVV10": -0.84, "HSE06-D3(BJ)": -0.81, "rev-vdW-DF2": -0.78, "RPBE": -0.35}, {"member": "one H₂O from the gas, which passes the proton on", "r²SCAN+rVV10": -1.05, "HSE06-D3(BJ)": -0.8, "rev-vdW-DF2": -0.88, "RPBE": 0.01}], "agreement": {"margin": 0.03, "all methods but RPBE": {"on_each_member's_sign": {"agree": 2, "disagree": 0}, "on_each_pair's_order": {"agree": 0, "disagree": 0, "too_close_to_tell": 1}}, "all methods": {"on_each_member's_sign": {"agree": 1, "disagree": 0, "too_close_to_tell": 1}, "on_each_pair's_order": {"agree": 0, "disagree": 1}}, "HSE06-D3(BJ) against r²SCAN+rVV10": {"on_each_member's_sign": {"agree": 2, "disagree": 0}, "on_each_pair's_order": {"agree": 0, "disagree": 0, "too_close_to_tell": 1}, "mean_difference": 0.14, "mean_absolute_difference_as_percent_of_the_mean_size": 14.8, "mean_absolute_difference_in_changes_between_members_as_percent_of_their_mean_size": 104.8}, "rev-vdW-DF2 against r²SCAN+rVV10": {"on_each_member's_sign": {"agree": 2, "disagree": 0}, "on_each_pair's_order": {"agree": 1, "disagree": 0}, "mean_difference": 0.115, "mean_absolute_difference_as_percent_of_the_mean_size": 12.2, "mean_absolute_difference_in_changes_between_members_as_percent_of_their_mean_size": 52.4}, "RPBE against r²SCAN+rVV10": {"on_each_member's_sign": {"agree": 1, "disagree": 0, "too_close_to_tell": 1}, "on_each_pair's_order": {"agree": 0, "disagree": 1}, "mean_difference": 0.775, "mean_absolute_difference_as_percent_of_the_mean_size": 82.0, "mean_absolute_difference_in_changes_between_members_as_percent_of_their_mean_size": 271.4}}}, {"quantity": "the reaction energy, in eV", "methods_and_checks": ["Plane-wave PAW DFT on slabs in VASP 6.6.1, with no zero-point terms. A learned potential proposed the structures, r²SCAN+rVV10 converged them, and any other method is a single point on those. This sort of step missed our check against measurements. Against 4 measured apparent activation energies, of silanes with silica's OH and of water with Al–CH₃, with zero-point terms added, r²SCAN+rVV10 was off by 0.27 eV on average (31% of their mean size), and too low in 2. On the same structures the error was 0.26 eV (30%) in HSE06-D3(BJ), 0.28 eV (33%) in rev-vdW-DF2, 0.48 eV (56%) in RPBE. Of 5 differences over 0.3 eV between those cases, r²SCAN+rVV10 had the right sign in 3, and was off by 0.45 eV (55%) on average. One reference was measured in supercritical CO₂, and one is our slope through two measured rates. No barrier of a metal precursor, or on a nitride, was checked. As a rough test of energies, one molecule's ligand exchanges in r²SCAN+rVV10 released this share of a whole cycle's measured heat, which includes the film's condensation: 72% for Al₂O₃. These checks, and any counts of repeated searches, are from calculations in our DFT code, another code. On our DFT code's structures for 81 cases, VASP's barriers and energies differed from that code's by a mean 0.016 eV in r²SCAN+rVV10 (1.4% of their mean size), by 0.009 eV or less in HSE06-D3(BJ) and RPBE (under 1%), and by 0.031 eV in rev-vdW-DF2 (3%). In the 38 quickest of 64 cases that were repeated whole, r²SCAN+rVV10's values differed by a median 0.013 eV (1%). But three of those searches ended with another path or site, and had values up to fourfold, or 1.5 eV, apart. RPBE has no dispersion term, so can put a state that dispersion binds, as it does a large adsorbed molecule, far too high. The methods' agreement is therefore also counted without it."], "members": [{"member": "none", "note": "Its own record lists a doubt.", "r²SCAN+rVV10": 0.65, "HSE06-D3(BJ)": 0.59, "rev-vdW-DF2": 0.57, "RPBE": -0.09}, {"member": "one H₂O from the gas, which passes the proton on", "r²SCAN+rVV10": 0.66, "HSE06-D3(BJ)": 0.59, "rev-vdW-DF2": 0.58, "RPBE": -0.1}], "agreement": {"margin": 0.03, "all methods but RPBE": {"on_each_member's_sign": {"agree": 2, "disagree": 0}, "on_each_pair's_order": {"agree": 0, "disagree": 0, "too_close_to_tell": 1}}, "all methods": {"on_each_member's_sign": {"agree": 0, "disagree": 2}, "on_each_pair's_order": {"agree": 0, "disagree": 0, "too_close_to_tell": 1}}, "HSE06-D3(BJ) against r²SCAN+rVV10": {"on_each_member's_sign": {"agree": 2, "disagree": 0}, "on_each_pair's_order": {"agree": 0, "disagree": 0, "too_close_to_tell": 1}, "mean_difference": -0.065, "mean_absolute_difference_as_percent_of_the_mean_size": 9.9, "mean_absolute_difference_in_changes_between_members_as_percent_of_their_mean_size": null}, "rev-vdW-DF2 against r²SCAN+rVV10": {"on_each_member's_sign": {"agree": 2, "disagree": 0}, "on_each_pair's_order": {"agree": 0, "disagree": 0, "too_close_to_tell": 1}, "mean_difference": -0.08, "mean_absolute_difference_as_percent_of_the_mean_size": 12.2, "mean_absolute_difference_in_changes_between_members_as_percent_of_their_mean_size": null}, "RPBE against r²SCAN+rVV10": {"on_each_member's_sign": {"agree": 0, "disagree": 2}, "on_each_pair's_order": {"agree": 0, "disagree": 0, "too_close_to_tell": 1}, "mean_difference": -0.75, "mean_absolute_difference_as_percent_of_the_mean_size": 114.5, "mean_absolute_difference_in_changes_between_members_as_percent_of_their_mean_size": null}}}]}